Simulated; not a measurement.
{"series": "A free film of polar orthorhombic (Pca2₁) HfO2 with (111) faces, 5 layers of cations thick, at its crystal's own lattice, with n × (NH3 taken up) on each face of the cell", "what_changes": "the number n", "about": "These values are gathered from the members' own records, and the series may have further members that aren't given here. A pair of members is compared in the methods that have both. The methods disagree on it if two put it in opposite orders, each by more than any stated margin, and it's otherwise too close to tell if one is within that margin. Signs are counted likewise. A percentage is null where the mean size is within the margin. Agreement between methods doesn't show that they're right.", "quantities": [{"quantity": "the film's energy over the compound's usual crystal, against free NH3 at 0 K, in meV per cation", "methods_and_checks": ["Single points, in VASP unless another code is named, on r²SCAN+rVV10 structures that the learned potential PET-MAD searched, at 0 K with static nuclei. One-shot HSE06 is HSE06's energy and levels on r²SCAN+rVV10's orbitals, without self-consistency. r²SCAN+rVV10's adsorption energies of water, with no vibrations, against 10 heats measured on oxides' powders: 39% off on average (our mark is 25%), and 10 are too large in size; the changes between them are 59% off (mark 50%), and 26 of 33 go the right way. This missed our marks. r²SCAN+rVV10's adsorption energies of water and ammonia, with no vibrations, against 6 from thermal desorption off single faces of TiO2 and MgO: 24% off on average (our mark is 25%), and 5 are too large in size; the changes between them are 40% off (mark 50%), and 6 of 6 go the right way. This met our marks. r²SCAN+rVV10's surface energies with water, against 7 measured on powders: 62% off on average (our mark is 25%), and 0 are too large in size; the changes between them are 92% off (mark 50%), and 13 of 17 go the right way. This missed our marks. A search with twice the effort, from another seed, found a lower form, by over 0.02 J/m², in 3 of 34 films with an ending or moved ions that keep their phase. The largest gain was 0.09 J/m², or 8% of their mean surface energy. The records give the forms so found, but a film with no such start may have missed as much."], "members": [{"member": "n = 1", "note": "Its faces have over 11 μC/cm² of uncancelled charge.", "r²SCAN+rVV10": 386.0, "r²SCAN": 346.0, "PBEsol": 319.1, "LDA": 339.7, "one-shot HSE06": 330.2}, {"member": "n = 3", "note": "Its faces have over 11 μC/cm² of uncancelled charge. The first empty level of the film lies so near the vacuum's that it may be a state of the vacuum.", "r²SCAN+rVV10": 198.4, "r²SCAN": 198.5, "PBEsol": 161.1, "LDA": 98.1, "one-shot HSE06": 221.1}], "agreement": {"margin": 3.0, "all methods": {"on_each_member's_sign": {"agree": 2, "disagree": 0}, "on_each_pair's_order": {"agree": 1, "disagree": 0}}, "r²SCAN against r²SCAN+rVV10": {"on_each_member's_sign": {"agree": 2, "disagree": 0}, "on_each_pair's_order": {"agree": 1, "disagree": 0}, "mean_difference": -20.0, "mean_absolute_difference_as_percent_of_the_mean_size": 6.9, "mean_absolute_difference_in_changes_between_members_as_percent_of_their_mean_size": 21.4}, "PBEsol against r²SCAN+rVV10": {"on_each_member's_sign": {"agree": 2, "disagree": 0}, "on_each_pair's_order": {"agree": 1, "disagree": 0}, "mean_difference": -52.1, "mean_absolute_difference_as_percent_of_the_mean_size": 17.8, "mean_absolute_difference_in_changes_between_members_as_percent_of_their_mean_size": 15.8}, "LDA against r²SCAN+rVV10": {"on_each_member's_sign": {"agree": 2, "disagree": 0}, "on_each_pair's_order": {"agree": 1, "disagree": 0}, "mean_difference": -73.3, "mean_absolute_difference_as_percent_of_the_mean_size": 25.1, "mean_absolute_difference_in_changes_between_members_as_percent_of_their_mean_size": 28.8}, "one-shot HSE06 against r²SCAN+rVV10": {"on_each_member's_sign": {"agree": 2, "disagree": 0}, "on_each_pair's_order": {"agree": 1, "disagree": 0}, "mean_difference": -16.6, "mean_absolute_difference_as_percent_of_the_mean_size": 13.4, "mean_absolute_difference_in_changes_between_members_as_percent_of_their_mean_size": 41.8}}}, {"quantity": "the film's gap, in eV", "methods_and_checks": ["Single points, in VASP unless another code is named, on r²SCAN+rVV10 structures that the learned potential PET-MAD searched, at 0 K with static nuclei. One-shot HSE06 is HSE06's energy and levels on r²SCAN+rVV10's orbitals, without self-consistency. The crystals' ionisation energies in HSE06, one-shot or self-consistent, against 9 from photoemission on oxides and GaN: 7% off on average (our mark is 10%), and 3 are too large in size; the changes between them are 71% off (mark 50%), and 24 of 27 go the right way. This missed our marks. A search with twice the effort, from another seed, found a lower form, by over 0.02 J/m², in 3 of 34 films with an ending or moved ions that keep their phase. The largest gain was 0.09 J/m², or 8% of their mean surface energy. The records give the forms so found, but a film with no such start may have missed as much. With hydrogen on the faces, the levels depend on which of several nearly tied arrangements is lowest. In 33 of our first 94 watered films with several forms, those within 0.1 eV of each other differed by over 0.5 eV in the vacuum's step, and by up to 1.9 eV, or 30% of an ionisation energy. One-shot gaps are wider than self-consistent ones by 10% in TiO2, 32% in CeO2, and within 5% of them in our other compounds that had both."], "members": [{"member": "n = 1", "note": "Its faces have over 11 μC/cm² of uncancelled charge.", "r²SCAN+rVV10": 2.83, "one-shot HSE06": 3.91}, {"member": "n = 3", "note": "Its faces have over 11 μC/cm² of uncancelled charge. The first empty level of the film lies so near the vacuum's that it may be a state of the vacuum.", "r²SCAN+rVV10": 2.22, "one-shot HSE06": 2.89}], "agreement": {"margin": 0.05, "one-shot HSE06 against r²SCAN+rVV10": {"on_each_member's_sign": {"agree": 2, "disagree": 0}, "on_each_pair's_order": {"agree": 1, "disagree": 0}, "mean_difference": 0.875, "mean_absolute_difference_as_percent_of_the_mean_size": 34.7, "mean_absolute_difference_in_changes_between_members_as_percent_of_their_mean_size": 67.2}}}, {"quantity": "the energy of the change from the bare film, against free NH3 at 0 K, in eV for each (NH3 taken up)", "methods_and_checks": ["Single points, in VASP unless another code is named, on r²SCAN+rVV10 structures that the learned potential PET-MAD searched, at 0 K with static nuclei. One-shot HSE06 is HSE06's energy and levels on r²SCAN+rVV10's orbitals, without self-consistency. r²SCAN+rVV10's adsorption energies of water, with no vibrations, against 10 heats measured on oxides' powders: 39% off on average (our mark is 25%), and 10 are too large in size; the changes between them are 59% off (mark 50%), and 26 of 33 go the right way. This missed our marks. r²SCAN+rVV10's adsorption energies of water and ammonia, with no vibrations, against 6 from thermal desorption off single faces of TiO2 and MgO: 24% off on average (our mark is 25%), and 5 are too large in size; the changes between them are 40% off (mark 50%), and 6 of 6 go the right way. This met our marks. r²SCAN+rVV10's surface energies with water, against 7 measured on powders: 62% off on average (our mark is 25%), and 0 are too large in size; the changes between them are 92% off (mark 50%), and 13 of 17 go the right way. This missed our marks. A search with twice the effort, from another seed, found a lower form, by over 0.02 J/m², in 3 of 34 films with an ending or moved ions that keep their phase. The largest gain was 0.09 J/m², or 8% of their mean surface energy. The records give the forms so found, but a film with no such start may have missed as much."], "members": [{"member": "n = 1", "note": "Its faces have over 11 μC/cm² of uncancelled charge.", "r²SCAN+rVV10": -1.531, "r²SCAN": -1.367, "PBEsol": -1.396, "LDA": -1.767, "one-shot HSE06": -1.221}, {"member": "n = 3", "note": "Its faces have over 11 μC/cm² of uncancelled charge. The first empty level of the film lies so near the vacuum's that it may be a state of the vacuum.", "r²SCAN+rVV10": -1.136, "r²SCAN": -0.947, "PBEsol": -0.992, "LDA": -1.394, "one-shot HSE06": -0.77}], "agreement": {"margin": 0.03, "all methods": {"on_each_member's_sign": {"agree": 2, "disagree": 0}, "on_each_pair's_order": {"agree": 1, "disagree": 0}}, "r²SCAN against r²SCAN+rVV10": {"on_each_member's_sign": {"agree": 2, "disagree": 0}, "on_each_pair's_order": {"agree": 1, "disagree": 0}, "mean_difference": 0.176, "mean_absolute_difference_as_percent_of_the_mean_size": 13.2, "mean_absolute_difference_in_changes_between_members_as_percent_of_their_mean_size": 6.3}, "PBEsol against r²SCAN+rVV10": {"on_each_member's_sign": {"agree": 2, "disagree": 0}, "on_each_pair's_order": {"agree": 1, "disagree": 0}, "mean_difference": 0.139, "mean_absolute_difference_as_percent_of_the_mean_size": 10.5, "mean_absolute_difference_in_changes_between_members_as_percent_of_their_mean_size": 2.3}, "LDA against r²SCAN+rVV10": {"on_each_member's_sign": {"agree": 2, "disagree": 0}, "on_each_pair's_order": {"agree": 1, "disagree": 0}, "mean_difference": -0.247, "mean_absolute_difference_as_percent_of_the_mean_size": 18.5, "mean_absolute_difference_in_changes_between_members_as_percent_of_their_mean_size": 5.6}, "one-shot HSE06 against r²SCAN+rVV10": {"on_each_member's_sign": {"agree": 2, "disagree": 0}, "on_each_pair's_order": {"agree": 1, "disagree": 0}, "mean_difference": 0.338, "mean_absolute_difference_as_percent_of_the_mean_size": 25.3, "mean_absolute_difference_in_changes_between_members_as_percent_of_their_mean_size": 14.2}}}, {"quantity": "the vacuum's level beside the polarisation's negative face, over that beside its positive one, in eV", "methods_and_checks": ["Single points, in VASP unless another code is named, on r²SCAN+rVV10 structures that the learned potential PET-MAD searched, at 0 K with static nuclei. One-shot HSE06 is HSE06's energy and levels on r²SCAN+rVV10's orbitals, without self-consistency. It hasn't been checked against measurements. A search with twice the effort, from another seed, found a lower form, by over 0.02 J/m², in 3 of 34 films with an ending or moved ions that keep their phase. The largest gain was 0.09 J/m², or 8% of their mean surface energy. The records give the forms so found, but a film with no such start may have missed as much. With hydrogen on the faces, the levels depend on which of several nearly tied arrangements is lowest. In 33 of our first 94 watered films with several forms, those within 0.1 eV of each other differed by over 0.5 eV in the vacuum's step, and by up to 1.9 eV, or 30% of an ionisation energy."], "members": [{"member": "n = 1", "note": "Its faces have over 11 μC/cm² of uncancelled charge.", "r²SCAN+rVV10": 1.98, "r²SCAN": 1.98, "PBEsol": 1.77, "LDA": 1.78}, {"member": "n = 3", "note": "Its faces have over 11 μC/cm² of uncancelled charge. The first empty level of the film lies so near the vacuum's that it may be a state of the vacuum.", "r²SCAN+rVV10": 1.6, "r²SCAN": 1.6, "PBEsol": 1.43, "LDA": 1.42}], "agreement": {"margin": 0.05, "all methods": {"on_each_member's_sign": {"agree": 2, "disagree": 0}, "on_each_pair's_order": {"agree": 1, "disagree": 0}}, "r²SCAN against r²SCAN+rVV10": {"on_each_member's_sign": {"agree": 2, "disagree": 0}, "on_each_pair's_order": {"agree": 1, "disagree": 0}, "mean_difference": 0.0, "mean_absolute_difference_as_percent_of_the_mean_size": 0.0, "mean_absolute_difference_in_changes_between_members_as_percent_of_their_mean_size": 0.0}, "PBEsol against r²SCAN+rVV10": {"on_each_member's_sign": {"agree": 2, "disagree": 0}, "on_each_pair's_order": {"agree": 1, "disagree": 0}, "mean_difference": -0.19, "mean_absolute_difference_as_percent_of_the_mean_size": 10.6, "mean_absolute_difference_in_changes_between_members_as_percent_of_their_mean_size": 10.5}, "LDA against r²SCAN+rVV10": {"on_each_member's_sign": {"agree": 2, "disagree": 0}, "on_each_pair's_order": {"agree": 1, "disagree": 0}, "mean_difference": -0.19, "mean_absolute_difference_as_percent_of_the_mean_size": 10.6, "mean_absolute_difference_in_changes_between_members_as_percent_of_their_mean_size": 5.3}}}, {"quantity": "the polar shift in the film's middle, as a percentage of the crystal's", "methods_and_checks": ["Single points, in VASP unless another code is named, on r²SCAN+rVV10 structures that the learned potential PET-MAD searched, at 0 K with static nuclei. One-shot HSE06 is HSE06's energy and levels on r²SCAN+rVV10's orbitals, without self-consistency. It hasn't been checked against measurements. A search with twice the effort, from another seed, found a lower form, by over 0.02 J/m², in 3 of 34 films with an ending or moved ions that keep their phase. The largest gain was 0.09 J/m², or 8% of their mean surface energy. The records give the forms so found, but a film with no such start may have missed as much. With hydrogen on the faces, the levels depend on which of several nearly tied arrangements is lowest. In 33 of our first 94 watered films with several forms, those within 0.1 eV of each other differed by over 0.5 eV in the vacuum's step, and by up to 1.9 eV, or 30% of an ionisation energy."], "members": [{"member": "n = 1", "note": "Its faces have over 11 μC/cm² of uncancelled charge.", "r²SCAN+rVV10": 74.0}, {"member": "n = 3", "note": "Its faces have over 11 μC/cm² of uncancelled charge. The first empty level of the film lies so near the vacuum's that it may be a state of the vacuum.", "r²SCAN+rVV10": 77.0}]}]}